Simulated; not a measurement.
{"conductor": "Al3Sc (L12)", "boundary": "Σ5 (210)[001] symmetric tilt boundary", "disorientation_deg": 36.9, "guest": "Ta in place of Sc", "series": ["The resistance that guests add to the Σ5 (210)[001] symmetric tilt boundary of Al3Sc (L12)", "The resistance that Ta adds to conductors' grain boundaries"], "method": "Landauer transmission at zero bias between two semi-infinite perfect crystals, from plane-wave PAW DFT in our DFT code, in r²SCAN, PBEsol and LAK (the meta-GGA of Lebeda, Aschebrock and Kümmel), all on one structure. The junction's potential comes from a slab of 106 atoms, with about 15 Å or more of each crystal, k-points that span 38 Å or more, a Gaussian smearing of 0.1 eV and no search for lower electronic states. Each crystal's potential comes from a bulk run of its own. The plane waves fade out smoothly around 330 eV in r²SCAN, 300 eV in PBEsol and 570 eV in LAK. The conductance per area, G, is averaged over the electrons' energies at 300 K, with the atoms at rest, and is summed over 1,024 inequivalent k-points in r²SCAN, which the program refined. With G₁ and G₂ the perfect crystals' ballistic conductances, the specific resistance is 1/G − (1/G₁ + 1/G₂)/2, a formula that takes the arriving electrons' directions to be randomised. 1 fΩ m² is 10⁻¹⁵ Ω m². Those sizes and methods are of the cell with 2.68 guests per nm². The clean boundary has the same cutoffs, in its own repeat.", "structure_found_by": "The clean boundary is flat, ordered and at 0 K. 1,721 trials on interatomic potentials, ranked by the learned potential PET-MAD, proposed its forms, at the crystal's own composition. r²SCAN relaxed the best in a periodic bicrystal, whose boundaries are about 13 Å apart, and this is the lowest that ended soundly, or the simplest that ties with it. It was then set between two perfect crystals at r²SCAN's lattice, which were held at the offset of that bicrystal's grains, and r²SCAN relaxed the 20 Å between them again, in a slab with about 7 Å or more of each. At 0.89 guests per nm², a learned potential proposed the guest's sites, r²SCAN relaxed 2 of them, and the lowest sound one was taken. Each denser cell starts from that site in a smaller repeat, with no new search, so it needn't be the lowest form at its coverage, and whether it would form wasn't calculated. Every cell was relaxed as a bicrystal with guests at one of its two boundaries, whose grains could part and slide, and then between perfect crystals as the clean one was. The guests are an ordered array, and not a random one. The dilute guest had no moment over 0.1 μB, so no cell has spin.", "tests": "On 15 ordered grain boundaries in 11 conductors, 25 Å of each crystal in the slab changed the resistance by at most 0.5%. Relaxing a region about 10 Å thicker around each of those boundaries changed its resistance by at most 2%. As a second code, SIESTA with TBtrans repeated 200 of our smaller ordered boundaries in PBEsol, on the same structures and by the same formula. Of those, 95 had a guest, and 183 were drawn at random. It gave no result on 2 more. Our DFT code's whole resistance differed from SIESTA's by a median 1.3%, and by at most 20%. In seven null tests, in which the guest was the host's own atom in a shaken supercell, the resistance came within 1.5% of the clean boundary's, and our margin for a real change is twice that. Without the refined run, what the guests add in the main method moved by a median 0.2% of the clean boundary's resistance, and by at most 3%, in 51 cells of 19 cases. A null test at copper's coherent twin was then 3.6% off, so without that run the margin is 7% at a boundary that reflects under a tenth.", "lab_check": "We found no usable measurement of what a known amount of an impurity adds to a boundary's resistance. On elemental metals' clean boundaries this method missed its lab check, as in earlier studies, since real polycrystals resisted up to several times as much.", "the_dilute_site": {"about": "In r²SCAN, PBEsol and RPBE, on r²SCAN's structures, scaled to each method's lattice, at a fixed length and at 0 K. A negative energy favours the boundary over the guest's lowest such site in the bulk. In 20 tests, twice the area moved such an energy by about 0.04 eV on average (3 to 6% of the mean size), and by 0.2 eV at most. The lab check above isn't of these energies.", "sort": "in place of Sc", "distance_from_the_boundary's_plane_A": 3.13, "segregation_energy_eV": {"r²SCAN": -0.14, "PBEsol": -0.14, "RPBE": -0.14}}, "by_coverage": [{"guests_per_nm2": 0.89, "guests'_spacing_along_their_rows_and_between_those_A": [9.1, 12.3], "doubts": ["Some of these results are doubtful; see the notes after them."], "results": {"r²SCAN": {"specific_resistance_fOhm_m2": 1.56, "conductance_per_fOhm_m2": 0.3031, "perfect_crystal's_ballistic_conductance_per_fOhm_m2": 0.576, "percent_of_channels_reflected": 47.4, "program's_estimate_of_the_k_sum's_error_in_the_conductance_percent": 0.9}, "PBEsol": {"specific_resistance_fOhm_m2": 1.53, "conductance_per_fOhm_m2": 0.3071, "perfect_crystal's_ballistic_conductance_per_fOhm_m2": 0.579, "percent_of_channels_reflected": 46.9, "program's_estimate_of_the_k_sum's_error_in_the_conductance_percent": 0.9}, "LAK": {"specific_resistance_fOhm_m2": 1.57, "conductance_per_fOhm_m2": 0.3018, "perfect_crystal's_ballistic_conductance_per_fOhm_m2": 0.575, "percent_of_channels_reflected": 47.5, "program's_estimate_of_the_k_sum's_error_in_the_conductance_percent": 0.8}}, "clean_boundary's_specific_resistance_fOhm_m2": {"r²SCAN": 1.54, "PBEsol": 1.48, "LAK": 1.56}, "added_resistance_fOhm_m2": {"r²SCAN": 0.03, "PBEsol": 0.05, "LAK": 0.01}, "added_as_percent_of_the_clean": {"r²SCAN": 2, "PBEsol": 3, "LAK": 1}, "agreement": "The change is within our margin of 3% in some of the methods.", "in_r²SCAN": {"guest's_neighbours_within_1.25_times_its_shortest_bonds_A": {"Al": [2.74, 2.8, 2.8, 2.81, 2.81, 2.82, 2.82, 2.85, 2.85, 2.85, 2.91]}, "widening_over_the_clean_boundary_A": 0.02, "grains'_slide_from_the_start_A": 0.05, "largest_change_in_a_distance_under_3.5_A_from_the_start_A": 0.02, "guest's_Bader_charge_e": "left out, as the program doubted its basins"}, "notes_on_the_results": {"doubts": ["In r²SCAN and PBEsol and LAK this cell or the clean one lacks the second, refined self-consistent run, so their difference is less sure."]}}, {"guests_per_nm2": 2.68, "guests'_spacing_along_their_rows_and_between_those_A": [4.1, 9.1], "doubts": ["Some of these results are doubtful; see the notes after them."], "results": {"r²SCAN": {"specific_resistance_fOhm_m2": 1.99, "conductance_per_fOhm_m2": 0.2683, "perfect_crystal's_ballistic_conductance_per_fOhm_m2": 0.575, "percent_of_channels_reflected": 53.4, "program's_estimate_of_the_k_sum's_error_in_the_conductance_percent": 0.6}, "PBEsol": {"specific_resistance_fOhm_m2": 1.97, "conductance_per_fOhm_m2": 0.2704, "perfect_crystal's_ballistic_conductance_per_fOhm_m2": 0.579, "percent_of_channels_reflected": 53.3, "program's_estimate_of_the_k_sum's_error_in_the_conductance_percent": 0.7}, "LAK": {"specific_resistance_fOhm_m2": 1.99, "conductance_per_fOhm_m2": 0.2679, "perfect_crystal's_ballistic_conductance_per_fOhm_m2": 0.574, "percent_of_channels_reflected": 53.3, "program's_estimate_of_the_k_sum's_error_in_the_conductance_percent": 0.6}}, "clean_boundary's_specific_resistance_fOhm_m2": {"r²SCAN": 1.54, "PBEsol": 1.48, "LAK": 1.56}, "added_resistance_fOhm_m2": {"r²SCAN": 0.45, "PBEsol": 0.49, "LAK": 0.43}, "added_as_percent_of_the_clean": {"r²SCAN": 29, "PBEsol": 33, "LAK": 27}, "agreement": "All 3 methods with a value have it raise the resistance, by 27% to 33%.", "in_r²SCAN": {"guest's_neighbours_within_1.25_times_its_shortest_bonds_A": {"Al": [2.75, 2.81, 2.81, 2.82, 2.82, 2.83, 2.83, 2.83, 2.87, 2.87, 2.87]}, "widening_over_the_clean_boundary_A": 0.03, "grains'_slide_from_the_start_A": 0.22, "largest_change_in_a_distance_under_3.5_A_from_the_start_A": 0.14, "guest's_Bader_charge_e": "left out, as the program doubted its basins"}, "notes_on_the_results": {"doubts": ["In r²SCAN and PBEsol and LAK this cell or the clean one lacks the second, refined self-consistent run, so their difference is less sure."]}}], "the_boundary": {"about": "In r²SCAN, for the clean boundary in the periodic bicrystal. A bond joins unlike atoms within 3.61 Å. An atom is disturbed if its neighbours lie, as a root mean square, over a tenth of the shortest bond from their places in either grain.", "lattice_constants_A": [4.087, 4.087, 4.087], "energy_J_m2": 0.9, "excess_volume_A3_per_A2": 0.41, "repeat's_area_A2": 37.3, "the_boundary's_plane_is": "a glide plane", "disturbed_atoms_per_nm2": 26.8, "net_bonds_missing_per_nm2": 0.0, "shortest_distances_A": {"bicrystal": {"Al–Al": 2.56, "Al–Sc": 2.85, "Sc–Sc": 4.0}, "bulk": {"Al–Al": 2.89, "Al–Sc": 2.89, "Sc–Sc": 4.09}}}, "structure_at_2.68_guests_per_nm2": {"guest's_place_among_the_atoms_between_counted_from_0": 14, "repeat_in_the_plane_A": [[4.0866, 0.0, 0.0], [0.0, 9.1379, 0.0]], "lower_crystal": {"fills_the_heights_below_A": 3.402, "vectors_A": [[4.0866, 0.0, 0.0], [0.0, 9.1379, 0.0], [0.0, -3.6552, 1.8276]], "atoms_A": [["Sc", -0.001, 1.397, 4.773], ["Al", 2.043, -0.431, 5.686], ["Al", 2.043, 2.31, 6.6], ["Al", -0.001, 0.483, 7.514]]}, "atoms_between_A": [["Al", -0.001, 7.788, 3.861], ["Al", 2.043, 3.227, 3.873], ["Al", 2.043, 5.96, 4.778], ["Sc", -0.001, 1.402, 4.781], ["Al", -0.001, 4.142, 5.712], ["Al", 2.043, 8.71, 5.676], ["Sc", -0.001, 6.871, 6.601], ["Al", 2.043, 2.318, 6.616], ["Al", -0.001, 0.487, 7.488], ["Al", 2.043, 5.049, 7.564], ["Al", 2.043, 7.801, 8.377], ["Sc", -0.001, 3.221, 8.476], ["Al", 2.043, 1.389, 9.333], ["Al", 0.0, 5.964, 9.384], ["Ta", 0.0, 8.709, 10.076], ["Al", 2.043, 4.132, 10.364], ["Al", 2.043, 6.896, 10.959], ["Al", -0.001, 2.192, 11.247], ["Al", 2.043, 0.338, 11.859], ["Sc", 0.0, 5.217, 12.346], ["Al", 2.043, 2.863, 12.941], ["Al", 2.043, 7.428, 13.512], ["Sc", -0.001, 0.457, 14.014], ["Al", 2.043, 4.93, 14.483], ["Al", -0.001, 6.686, 15.157], ["Al", 2.043, 2.033, 15.421], ["Al", 2.043, 8.497, 16.077], ["Sc", -0.001, 3.922, 16.182], ["Al", -0.001, 1.151, 17.02], ["Al", 2.043, 5.752, 17.093], ["Sc", -0.001, 7.564, 17.965], ["Al", 2.043, 3.004, 18.01], ["Al", 2.043, 0.257, 18.872], ["Al", -0.001, 4.826, 18.903], ["Sc", 0.0, 2.073, 19.807], ["Al", 2.043, 6.666, 19.813], ["Al", -0.001, 8.483, 20.714], ["Al", 2.043, 3.907, 20.738], ["Al", 2.043, 1.164, 21.638], ["Sc", -0.001, 5.742, 21.643], ["Al", -0.001, 2.993, 22.555], ["Al", 2.043, 7.568, 22.545]], "upper_crystal": {"fills_the_heights_above_A": 23.016, "vectors_A": [[-4.0866, 0.0, 0.0], [0.0, -9.1379, 0.0], [0.0, 3.6552, 1.8276]], "atoms_A": [["Sc", 4.086, 7.564, 17.99], ["Al", 2.043, 9.391, 18.904], ["Al", 2.043, 6.65, 19.818], ["Al", 4.086, 8.477, 20.732]]}}, "run_times": ["r²SCAN relaxation between two leads, in our DFT code (74 atoms): 8 s on one H200.", "r²SCAN relaxation of a bicrystal and its third vector, in our DFT code (168 atoms): 98 s on 32 vCPUs (Intel Xeon).", "r²SCAN relaxation of a bicrystal and its third vector, in our DFT code (168 atoms): 9 s on one H200.", "r²SCAN relaxation between two leads, in our DFT code, 2 runs (74 to 222 atoms): 14 s each on one H100.", "r²SCAN transmission in our DFT code, 2 runs (106 to 318 atoms): 93 to 207 s each on one H100.", "PBEsol transmission in our DFT code, 2 runs (106 to 318 atoms): 77 to 219 s each on one H100.", "LAK transmission in our DFT code, 2 runs (106 to 318 atoms): 112 to 406 s each on one H100.", "r²SCAN transmission in our DFT code (106 atoms): 943 s on 32 vCPUs (Intel Xeon).", "PBEsol transmission in our DFT code (106 atoms): 257 s on 32 vCPUs (AMD EPYC).", "LAK transmission in our DFT code (106 atoms): 768 s on 32 vCPUs (AMD EPYC).", "r²SCAN relaxation of a bicrystal and its third vector, in our DFT code, 2 runs (56 atoms): 24 to 30 s each on 16 vCPUs (AMD EPYC)."]}